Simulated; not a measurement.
{"formula": "Ba2BiV3O11", "space_group": "P2_1/c", "property": "band gap", "method": {"name": "HSE06, without phonons or spin–orbit coupling, but for the values that name the coupling", "program": "dft"}, "notes": ["HSE06's band edges were sought on its k-mesh, at points where the ground state's bands lie at or near their edges, and where its own levels pointed to a narrower gap. So a place that symmetry doesn't fix is usually taken from those bands, and is only rough.", "The change that spin–orbit coupling makes to the gap is from HSE06 made self-consistent with it.", "HSE06's band edges weren't searched for again with the coupling, so its gap with that may really be narrower.", "Coordinates of k are in the reciprocal axes of the conventional cell."], "caution": "The crystal's structure or ground state is in some doubt; see the notes after the results.", "values": {"band_gap_eV": 4.5, "gap_type": "indirect", "valence_top_at": "Γ", "conduction_bottom_at": "zone-boundary point k = (0, 0.5, 0)", "least_direct_gap_eV": 4.53, "least_direct_gap_at": "near k = (0, 0.33, 0)", "band_gap_with_spin_orbit_eV": 4.3, "gap_type_with_spin_orbit": "indirect, but nearly direct", "least_direct_gap_with_spin_orbit_eV": 4.32}, "structure": {"cell": {"a": 12.347, "b": 7.745, "c": 11.315, "beta": 103.21}, "sites": [["Ba", "4e", 0.0544, 0.2491, 0.39], ["Ba", "4e", 0.2692, 0.729, 0.9432], ["Bi", "4e", 0.4975, 0.5014, 0.7311], ["V", "4e", 0.1818, 0.0197, 0.1749], ["V", "4e", 0.1863, 0.0195, 0.6699], ["V", "4e", 0.4018, 0.2454, 0.4759], ["O", "4e", 0.1058, 0.556, 0.7683], ["O", "4e", 0.1117, 0.5607, 0.0396], ["O", "4e", 0.1242, 0.555, 0.5366], ["O", "4e", 0.1312, 0.5577, 0.2802], ["O", "4e", 0.1671, 0.2498, 0.6679], ["O", "4e", 0.2824, 0.1375, 0.4465], ["O", "4e", 0.3134, 0.5596, 0.723], ["O", "4e", 0.3193, 0.5535, 0.187], ["O", "4e", 0.378, 0.0422, 0.9743], ["O", "4e", 0.481, 0.2037, 0.3667], ["O", "4e", 0.4861, 0.1957, 0.6205]], "relaxed_in": "r²SCAN", "starting_structure": "a calculated one from the Materials Project"}, "ground_state": {"method": "r²SCAN", "program": "dft", "energy_above_hull_meV_per_atom": 0, "band_gap_eV": 3.51, "band_gap_with_spin_orbit_eV": 3.38, "magnetic_order": "none"}, "notes_on_the_results": {"notes": ["The remaining notes are on the crystal's structure and ground state.", "Another structure of this formula, a measured one (COD 2002620) in space group P2_1/c too but with its atoms arranged differently, lies 14 meV per atom above the crystal.", "The ground state's band edges weren't searched for again with spin–orbit coupling, so its gap with that may be too wide."], "on_the_method": {"known_error": "In our tests on 35 oxides of early transition metals to which it gave over 4 eV, HSE06's gap was always wider than the measured one, mostly an edge of absorption, by 1.0 eV on average."}}, "run_times": {"this_property": ["HSE06 single point with band energies, 2 runs (68 atoms, 9 k-points): 48 s (bands at 2 k-points) and 70 s (bands at 8 k-points) on 32 vCPUs (AMD EPYC).", "HSE06+SOC single point with band energies (68 atoms, 9 k-points, bands at 2 k-points): 8.8 min on 32 vCPUs (AMD EPYC).", "Together these used 5.8 vCPU-hours."]}}